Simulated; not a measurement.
{"formula": "Ta6VAl", "space_group": "Pm-3", "property": "magnetic ground state among collinear orders", "method": {"name": "r²SCAN", "program": "dft", "known_error": "On metals of V to Ni other than oxides and halides in our tests, it told rightly whether a magnet has a net moment or is an antiferromagnet in 82 of 96, made strong magnets' net moments 14% too large on average, and gave moments to 13 of 22 that have no magnetic order. Its competing phases and elements may have used any of our builds. Put on one zero, their energies agreed within 0.13 meV per atom in nine of ten, but about one magnetic run in fifty ended in another state."}, "notes": ["The moments are spins alone, and a site's is that within a sphere whose radius is about 0.4 of its atom's shortest bond.", "The values with spin–orbit coupling rest on a further run, with no atom moved and the spins started along c. All the others leave it out.", "Moments that are too large can reverse the polarisation's sign, as they do in iron.", "In our tests r²SCAN made most magnetic metals' net moments too large, a few by over half. A weak moment can be several times too large, and even a large one may not be real."], "caution": "Some of these results are doubtful; see the notes after them.", "values": {"magnetic_order": "ferromagnetic", "kind_of_order_is_decided_in_this_method": true, "net_moment_μB_per_formula_unit": 1.3, "magnetisation_T": 0.11, "site_moments_μB": {"V": 1.14}, "spin_polarisation_at_fermi_level_percent": -17, "with_spin_orbit": {"sizes_of_spin_moments_μB": {"V": 1.02}, "net_spin_moment_μB_per_formula_unit": 1.08}, "without_it_on_the_same_k_points": {"sizes_of_spin_moments_μB": {"V": 1.05}, "net_spin_moment_μB_per_formula_unit": 1.13}, "list_of_orders": [{"order": "parallel spins", "energy_meV_per_magnetic_atom": 0}, {"order": "spins opposed in 1/3 of the V–V pairs at 5.17 Å (0.9 μB on V)", "energy_meV_per_magnetic_atom": 9.0}, {"order": "spins opposed in half of the V–V pairs at 5.17 Å (0.7 μB on V)", "energy_meV_per_magnetic_atom": 9.5}, {"order": "spins opposed in 2/3 of the V–V pairs at 5.17 Å (0.6 μB on V)", "energy_meV_per_magnetic_atom": 11.5}, {"order": "spins opposed in all of the V–V pairs at 5.17 Å (0.6 μB on V)", "energy_meV_per_magnetic_atom": 12.4}]}, "structure": {"cell": {"a": 5.17}, "sites": [["Ta", "6f", 0.247, 0, 0.5], ["V", "1a", 0, 0, 0], ["Al", "1b", 0.5, 0.5, 0.5]], "relaxed_in": "r²SCAN", "starting_structure": "a calculated one from the Alexandria database"}, "ground_state": {"method": "r²SCAN", "program": "dft", "energy_above_hull_meV_per_atom": 57}, "notes_on_the_results": {"notes": ["By their coarse meshes of k-points, the list's energies can be several meV off.", "The polarisation is averaged over about 0.1 eV, and is negative since it favours the minority spin.", "This is the lowest state found from six collinear starts. The list's distances and energies, per V, are from rougher runs with fewer k-points, on the structure relaxed from parallel spins. With the two compared states relaxed and with the full k-points, the best other state lies 4.3 meV per V higher. The list leaves out the state without moments, which lies at +15.2."]}}